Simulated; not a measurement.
{"material": "amorphous WO₃", "defect": "Cr in place of W", "method": "These results are calculated by density functional theory, in the hybrid HSE06 unless a key names another functional. The film is modelled by 6 periodic cells, with no surface, which were chosen from 7 for a low energy and a wide gap. First the learned potential PET-MAD-S 1.6 quenched them from the melt at about 70 K/ps, with springs to keep hot anions from pairing. r²SCAN then aged each by keeping whichever of over 100 local disturbances lowered it, and r²SCAN+rVV10 relaxed it to zero stress. Plain r²SCAN then relaxed its atoms once more. Each site is a random W atom of a cell. The film only relaxes about the defect, and isn't melted or annealed with it, so an impurity that was there during growth may be bonded otherwise. Our plane-wave PAW DFT code relaxed each charge at fixed volume and spin, first in r²SCAN (500 eV) from distorted starts and from the neighbouring charges' structures, and then in HSE06 (450 eV) from the best of those, at Γ. Spin–orbit coupling and zero-point motion are left out. Charged cells have Kumagai and Oba's correction, and vertical levels that of Gake et al., both in our own code, with the film's dielectric constants from perturbation theory in r²SCAN, at Γ in one to three of its cells.", "known_error": "In our tests, mostly on vacancies, H and main-group guests in oxides and nitrides, a site's thermodynamic level in HSE06 moved by 0.05 eV in VASP at the same structures (root mean square), by 0.2 in a cell four times as large, and by 0.2 with 60% more starts, which moved a mean of six sites by 0.1. Most hardly moved, and a few by 1 eV or more. Those starts moved HSE06's vertical levels by 0.4 eV, and formation energies in both HSE06 and r²SCAN by 0.2, apart from two sites in Si₃N₄. Where we compared them, HSE06's gaps of such cells lay from about 1.5 eV under measured ones (SiO₂ and AlN) to about 1 over (Nb₂O₅), so whether a level near an edge is in a real film's gap isn't settled.", "check_against_measurements": "In HSE06, eleven vertical levels in amorphous oxides were 0.9 eV from measured absorption, photoemission and detrapping energies (root mean square), which misses our bar of 0.6, though an absorption also has the attraction that these leave out. The error in a change was 1.2 eV, against 2.1 for predicting none. HSE06's thermodynamic levels in two silicate glasses failed against redox potentials in melts: under 80% of pairs were in order, and changes were worse than predicting none. A melt compensates each charge and these cells don't, and the errors follow the defect's charge, by about 1 eV for each unit.", "definitions": "A level is the Fermi level at which two relaxed charges are equal in energy, whatever barrier lies between them. A vertical level keeps the atoms of its first charge, and has no attraction between electron and hole. Each method's edges are its own highest filled and lowest empty levels of the same cell with nothing added. They can be tail states, and they and the film's own traps can lie on the miscoordinated atoms that a fast quench leaves. U is the level at which a charge gains an electron less that at which it loses one. It is given only at sites where every carrier is on or beside the defect, and the spin on the Cr changes in both steps with no bond between anions made or broken, so its mean needn't be the difference of the mean levels. A carrier counts as spread if under about half of it lies in a sphere of 15 atoms' volume. So small a cell can't hold a shallow, hydrogen-like state. A state with no unpaired electron is spin-restricted. Each method has its own state of each charge, which is the lowest that it found, except that one with a spread carrier has to be 0.7 eV lower to count, and one with a carrier trapped elsewhere 0.5 eV. Charges that weren't tried can be lower, as the film itself can trap further carriers. A bond is any contact within 0.45 Å of the covalent radii's sum that no third atom bridges at over 80°. Formation energies have the Fermi level at the method's own valence edge, and exchange atoms with bcc Cr and bcc W. They leave out what the glass itself gained, where undoing the defect shows a gain. If the Cr held all the change, its formal valence would be the charge plus 6. An atom's spin or share is that in its Voronoi cell.", "charges_tried": ["+1", "0", "−1", "−2", "−3", "−4"], "site": "6 of 6", "place_angstrom": [1.42, 12.69, 8.39], "bonds_of_the_W_that_was_there_in_r2scan": "O at 1.69, O at 1.81, O at 1.95, O at 1.97, O at 2.05, O at 2.29 Å", "the_host_cells_atoms_by_number_of_bonds_in_r2scan": {"O": {"1": 21, "2": 57, "3": 3}, "W": {"4": 4, "5": 10, "6": 13}}, "structure_before_relaxing_made_from_the_r2scan_host": {"lattice_angstrom": [[12.818, -0.626, 0.386], [-0.634, 13.418, -0.146], [0.397, -0.143, 13.068]], "positions_angstrom": {"O1": [1.51, 5.16, 4.54], "O2": [4.55, 10.48, 3.05], "O3": [9.74, 9.79, 2.03], "O4": [10.99, 12.22, 1.37], "O5": [0.11, 6.34, 6.6], "O6": [12.67, 10.28, 1.4], "O7": [3.08, 13.55, 7.87], "O8": [0.74, 8.16, 2.77], "O9": [7.07, 10.0, 2.17], "O10": [9.64, 12.09, 12.38], "O11": [1.46, 9.26, 10.87], "O12": [0.06, 8.62, 5.39], "O13": [5.07, 10.85, 0.42], "O14": [7.03, 4.53, 1.47], "O15": [9.37, 3.43, 2.21], "O16": [4.3, 1.3, 5.7], "O17": [1.73, 8.74, 7.62], "O18": [1.25, 0.39, 7.02], "O19": [3.68, 3.66, 4.48], "O20": [5.0, 13.12, 2.47], "O21": [11.99, 0.79, 12.95], "O22": [4.02, 8.7, 11.58], "O23": [7.78, 6.25, 3.57], "O24": [12.68, 12.21, 3.57], "O25": [4.4, 11.35, 11.08], "O26": [12.05, 1.22, 8.35], "O27": [1.98, 10.83, 3.9], "O28": [2.11, 11.34, 6.67], "O29": [3.83, 9.26, 5.94], "O30": [6.47, 2.17, 0.2], "O31": [-1.19, 9.17, 7.66], "O32": [0.16, 3.59, 6.24], "O33": [1.64, 0.34, 9.79], "O34": [12.13, 8.07, 13.01], "O35": [10.97, 7.43, 2.47], "O36": [5.68, 8.25, 3.86], "O37": [4.65, 11.35, 7.49], "O38": [1.65, 1.95, 4.9], "O39": [4.26, 2.11, 2.54], "O40": [10.07, 9.41, 12.48], "O41": [11.84, 9.55, 3.78], "O42": [2.25, 11.33, 9.26], "O43": [6.48, 0.33, 7.08], "O44": [8.61, 3.79, -0.59], "O45": [3.12, 0.14, 3.64], "O46": [8.27, 9.63, 4.52], "O47": [7.62, 7.46, 6.26], "O48": [11.5, 10.67, 6.2], "O49": [10.76, 1.0, 2.56], "O50": [3.85, 9.32, 8.99], "O51": [3.88, 8.53, 1.45], "O52": [2.83, 11.77, 1.5], "O53": [11.77, -0.79, 10.61], "O54": [11.85, 0.47, 5.69], "O55": [2.2, 6.17, 1.03], "O56": [5.01, 5.5, 3.34], "O57": [4.21, 12.28, 4.95], "O58": [10.28, 10.19, 9.89], "O59": [10.66, 4.45, 6.4], "O60": [8.38, 12.39, 1.83], "O61": [3.65, 6.07, 6.01], "O62": [10.01, 11.61, 3.8], "O63": [8.9, 14.14, 9.65], "O64": [2.97, 7.12, 3.47], "O65": [6.19, 7.43, 1.42], "O66": [2.41, 10.97, 12.31], "O67": [12.0, 5.85, 4.47], "O68": [-0.27, 11.7, 8.21], "O69": [11.75, 3.27, 4.19], "O70": [9.22, 2.01, 4.72], "O71": [12.84, 6.61, 9.52], "O72": [7.07, 1.95, 2.59], "O73": [10.3, 7.69, 5.16], "O74": [7.84, -1.38, 4.37], "O75": [8.83, 7.29, 0.8], "O76": [4.69, 13.44, 13.09], "O77": [9.98, 12.03, 7.99], "O78": [1.44, 8.76, 0.42], "O79": [9.42, 1.2, 13.67], "O80": [9.31, 9.51, 7.31], "O81": [12.42, 10.51, 11.88], "W82": [10.42, 0.08, 0.76], "W83": [8.84, 8.55, 5.81], "W84": [10.17, 8.3, 1.12], "W85": [11.03, 10.37, 7.79], "W86": [3.24, 5.53, 4.47], "W87": [8.04, 2.96, 0.77], "W88": [10.68, 10.76, 11.52], "W89": [5.53, 9.05, 2.37], "W90": [2.29, 7.68, 1.8], "W91": [10.35, 13.43, 9.11], "W92": [3.25, 9.88, 10.64], "W93": [4.38, 12.97, 6.67], "W94": [8.23, 11.22, 3.16], "W95": [5.67, 1.24, 1.8], "W96": [0.79, 9.82, 12.6], "W97": [4.19, 11.71, 12.94], "W98": [12.21, 4.47, 5.7], "W99": [10.27, 2.46, 3.47], "W100": [3.35, 1.84, 4.35], "W101": [12.07, 7.75, 4.24], "W102": [3.25, 11.8, 3.35], "W103": [0.23, 1.73, 6.3], "W104": [11.56, 11.19, 2.84], "W105": [6.52, 5.95, 2.47], "W106": [3.18, 10.04, 7.29], "W107": [0.15, 7.91, 7.59], "Cr108": [1.42, 12.69, 8.39]}}, "gap_in_hse06_ev": 3.77, "gap_in_r2scan_ev": 2.73, "levels": [{"charges": "+1/0", "above_valence_edge_in_hse06_ev": 2.16, "below_conduction_edge_in_hse06_ev": 1.61, "above_valence_edge_in_r2scan_ev": 0.6}, {"charges": "0/−1", "above_valence_edge_in_hse06_ev": 1.5, "below_conduction_edge_in_hse06_ev": 2.27, "above_valence_edge_in_r2scan_ev": 1.3}, {"charges": "−1/−2", "above_valence_edge_in_hse06_ev": 2.34, "below_conduction_edge_in_hse06_ev": 1.42, "above_valence_edge_in_r2scan_ev": 1.61}, {"charges": "−2/−3", "above_valence_edge_in_hse06_ev": 1.52, "below_conduction_edge_in_hse06_ev": 2.25, "above_valence_edge_in_r2scan_ev": 1.19}, {"charges": "−3/−4", "above_valence_edge_in_hse06_ev": 3.26, "below_conduction_edge_in_hse06_ev": 0.5, "above_valence_edge_in_r2scan_ev": 2.55, "notes_on_hse06": ["Here a carrier lies mainly on the film's atoms beyond the defect's first neighbours at charge −4, in a trap that the film has anyway or that the defect made."]}, {"charges": "+1/−1", "above_valence_edge_in_hse06_ev": 1.83, "below_conduction_edge_in_hse06_ev": 1.94, "above_valence_edge_in_r2scan_ev": 0.95}, {"charges": "−1/−3", "above_valence_edge_in_hse06_ev": 1.93, "below_conduction_edge_in_hse06_ev": 1.84, "above_valence_edge_in_r2scan_ev": 1.4}], "vertical_levels": [{"from_charge": "0", "to_charge": "−1", "above_valence_edge_in_hse06_ev": 3.13, "below_conduction_edge_in_hse06_ev": 0.64}, {"from_charge": "−2", "to_charge": "−3", "above_valence_edge_in_hse06_ev": 3.03, "below_conduction_edge_in_hse06_ev": 0.74}, {"from_charge": "−3", "to_charge": "−2", "above_valence_edge_in_hse06_ev": 0.59, "below_conduction_edge_in_hse06_ev": 3.18}], "u_by_charge_in_hse06_ev": {"−1": 0.84, "−2": -0.82}, "states_in_hse06": [{"charge": "+1", "unpaired_electrons": 1, "carriers": "on or beside the defect", "lowest_of_the_charges_tried_at_fermi_levels": "below 1.83 eV", "formation_energy_in_r2scan_ev": 2.46, "correction_included_in_hse06_ev": -0.1, "bonds_of_the_added_Cr": "O at 1.52, O at 1.78, O at 1.83, O at 1.84, O at 1.87 Å", "new_bonds_between_anions": ["O42–O68 at 1.41 Å"], "atoms_with_most_spin": [{"atom": "Cr108", "spin": 1.09}, {"atom": "O33", "spin": -0.16, "from_the_added_atom_angstrom": 1.5, "bonds": "Cr at 1.52 Å"}], "other_minima": [{"uncorrected_energy_over_this_in_hse06_ev": 1.25, "unpaired_electrons": 1, "carriers": "some trapped elsewhere in the film"}, {"uncorrected_energy_over_this_in_hse06_ev": 1.43, "unpaired_electrons": 1}], "unpaired_electrons_tried_in_either_method": [1], "starts": {"HSE06": 3, "r²SCAN": 15}, "largest_force_ev_per_angstrom": 0.024, "relaxed_positions_of_atoms_that_moved_over_0.15_angstrom": {"O1": [1.67, 5.12, 4.82], "O2": [4.4, 10.55, 2.94], "O7": [3.48, 13.68, 7.89], "O9": [6.95, 10.03, 2.04], "O11": [1.41, 9.45, 10.85], "O13": [4.93, 10.96, 0.39], "O14": [7.28, 4.68, 1.77], "O15": [9.49, 3.39, 2.38], "O16": [4.66, 1.32, 5.67], "O17": [1.54, 8.85, 7.61], "O18": [1.45, 0.9, 7.67], "O19": [3.95, 3.76, 4.58], "O22": [4.02, 8.86, 11.51], "O23": [7.98, 6.79, 3.73], "O25": [4.31, 11.56, 11.08], "O26": [11.65, 0.96, 8.13], "O27": [1.89, 11.03, 3.85], "O29": [3.54, 9.23, 5.74], "O30": [6.54, 2.38, 0.32], "O31": [-1.47, 8.84, 7.76], "O32": [0.04, 3.57, 6.35], "O33": [2.61, 1.18, 10.12], "O36": [5.56, 8.38, 3.8], "O37": [4.65, 11.2, 7.32], "O38": [2.0, 2.12, 5.38], "O39": [4.36, 2.21, 2.64], "O40": [9.99, 9.37, 12.35], "O42": [2.18, 11.87, 9.45], "O43": [6.76, 0.04, 7.01], "O44": [8.73, 3.92, -0.38], "O45": [3.1, 0.32, 3.74], "O46": [8.11, 9.5, 4.29], "O48": [11.84, 10.66, 7.13], "O50": [3.6, 9.59, 8.97], "O52": [2.78, 12.07, 1.49], "O53": [11.52, -0.97, 10.32], "O54": [12.48, 0.2, 5.73], "O55": [1.95, 6.18, 0.95], "O56": [5.3, 5.65, 3.52], "O58": [10.36, 9.99, 9.75], "O59": [10.66, 4.54, 6.19], "O61": [3.82, 6.22, 6.06], "O63": [8.58, 13.88, 9.5], "O64": [3.01, 6.89, 3.33], "O67": [12.27, 5.79, 4.41], "O68": [0.84, 12.2, 9.21], "O69": [11.94, 3.19, 4.21], "O70": [9.49, 1.84, 4.79], "O73": [10.3, 7.36, 4.95], "O76": [4.77, 13.59, 13.12], "O77": [9.49, 11.63, 7.95], "O80": [9.47, 9.25, 6.53], "O81": [12.3, 10.59, 11.92], "W83": [8.6, 8.04, 5.15], "W85": [10.5, 9.93, 7.81], "W86": [3.36, 5.53, 4.6], "W87": [8.16, 3.01, 0.91], "W89": [5.37, 9.17, 2.32], "W91": [9.96, 13.16, 8.86], "W92": [3.21, 10.06, 10.67], "W93": [4.56, 12.89, 6.66], "W97": [4.14, 11.91, 12.95], "W99": [10.46, 2.37, 3.52], "W100": [3.54, 1.93, 4.52], "W102": [3.18, 11.98, 3.35], "W103": [0.35, 1.77, 6.55], "W105": [6.71, 6.14, 2.61], "W106": [3.03, 10.07, 7.12], "Cr108": [1.92, 13.58, 8.85]}}, {"charge": "0", "unpaired_electrons": 0, "formation_energy_in_r2scan_ev": 3.06, "bonds_of_the_added_Cr": "O at 1.53, O at 1.59, O at 1.81, O at 1.87, O at 2.07 Å", "other_minima": [{"uncorrected_energy_over_this_in_hse06_ev": 1.71, "unpaired_electrons": 0}], "unpaired_electrons_tried_in_either_method": [0], "starts": {"HSE06": 3, "r²SCAN": 14}, "largest_force_ev_per_angstrom": 0.042, "relaxed_positions_of_atoms_that_moved_over_0.15_angstrom": {"O7": [2.91, 13.51, 7.87], "O13": [5.1, 11.03, 0.34], "O17": [1.86, 8.57, 7.49], "O31": [-1.01, 9.23, 7.69], "O33": [1.57, 0.4, 9.65], "O42": [2.05, 11.62, 9.32], "O43": [6.3, 0.39, 7.17], "O50": [3.72, 9.49, 9.0], "O76": [4.58, 13.56, 13.09]}}, {"charge": "−1", "unpaired_electrons": 1, "carriers": "on or beside the defect", "lowest_of_the_charges_tried_at_fermi_levels": "above 1.83 eV and below 1.93 eV", "formation_energy_in_r2scan_ev": 4.36, "correction_included_in_hse06_ev": 0.06, "bonds_of_the_added_Cr": "O at 1.51, O at 1.84, O at 1.84, O at 1.88, O at 1.90 Å", "atoms_with_most_spin": [{"atom": "Cr108", "spin": 1.09}, {"atom": "O33", "spin": -0.22, "from_the_added_atom_angstrom": 1.5, "bonds": "Cr at 1.51 Å"}], "unpaired_electrons_tried_in_either_method": [1], "starts": {"HSE06": 2, "r²SCAN": 14}, "largest_force_ev_per_angstrom": 0.021, "relaxed_positions_of_atoms_that_moved_over_0.15_angstrom": {"O2": [4.75, 10.43, 3.13], "O4": [10.98, 12.35, 1.62], "O6": [12.61, 10.48, 1.55], "O7": [2.92, 13.37, 7.67], "O9": [7.12, 9.86, 2.21], "O11": [1.57, 9.44, 11.0], "O13": [5.81, 11.92, -0.54], "O14": [7.01, 4.54, 1.26], "O16": [4.14, 1.2, 5.53], "O17": [1.87, 8.51, 7.76], "O19": [3.5, 3.55, 4.39], "O20": [5.07, 13.24, 2.36], "O21": [12.01, 0.84, 13.16], "O22": [4.09, 10.1, 11.92], "O23": [7.73, 5.91, 3.6], "O24": [12.61, 12.2, 3.82], "O25": [3.98, 12.21, 10.76], "O27": [2.09, 10.79, 3.35], "O28": [2.16, 10.91, 6.46], "O29": [3.98, 8.9, 6.07], "O31": [-1.01, 9.21, 7.7], "O33": [1.66, 0.45, 9.6], "O34": [12.21, 8.28, 13.11], "O36": [5.71, 8.08, 4.01], "O37": [4.65, 11.22, 7.35], "O38": [1.53, 1.78, 4.75], "O42": [2.06, 11.47, 9.2], "O43": [6.27, 0.29, 6.96], "O44": [8.67, 3.7, -0.7], "O45": [3.14, 0.06, 3.33], "O47": [7.77, 7.39, 6.36], "O49": [10.55, 1.05, 2.71], "O50": [3.81, 9.53, 9.2], "O51": [4.02, 8.56, 1.5], "O52": [3.44, 11.61, 1.18], "O53": [11.6, -0.66, 10.59], "O55": [2.12, 6.55, 0.67], "O56": [4.95, 5.3, 3.22], "O57": [4.09, 12.22, 4.79], "O61": [3.65, 5.98, 5.83], "O62": [9.94, 11.57, 3.96], "O63": [8.77, 14.17, 9.42], "O64": [2.96, 6.96, 3.23], "O65": [6.27, 7.35, 1.54], "O66": [1.97, 11.54, 12.25], "O70": [9.03, 2.31, 4.72], "O72": [6.98, 2.15, 2.44], "O74": [7.76, -1.52, 4.37], "O75": [9.04, 7.3, 0.7], "O76": [4.41, 13.74, 13.09], "O78": [1.61, 9.24, 0.56], "O81": [12.32, 10.63, 11.92], "W84": [10.31, 8.34, 1.15], "W86": [3.18, 5.43, 4.32], "W89": [5.6, 8.92, 2.55], "W90": [2.31, 7.86, 1.7], "W92": [2.99, 10.48, 10.49], "W93": [4.24, 12.81, 6.54], "W95": [5.59, 1.35, 1.67], "W96": [0.87, 10.22, 12.73], "W97": [4.54, 12.0, 12.51], "W99": [10.13, 2.59, 3.48], "W100": [3.22, 1.73, 4.19], "W102": [3.41, 11.79, 3.03], "W104": [11.5, 11.22, 3.04], "W105": [6.5, 5.78, 2.45], "W106": [3.26, 9.84, 7.26], "Cr108": [1.28, 12.89, 8.34]}}, {"charge": "−2", "unpaired_electrons": 2, "carriers": "on or beside the defect", "formation_energy_in_r2scan_ev": 5.97, "correction_included_in_hse06_ev": 0.08, "bonds_of_the_added_Cr": "O at 1.77, O at 1.85, O at 1.91, O at 1.93, O at 1.96, O at 2.09 Å", "atoms_with_most_spin": [{"atom": "Cr108", "spin": 1.98}], "other_minima": [{"uncorrected_energy_over_this_in_hse06_ev": 0.46, "unpaired_electrons": 2}], "unpaired_electrons_tried_in_either_method": [0, 2], "starts": {"HSE06": 3, "r²SCAN": 23}, "largest_force_ev_per_angstrom": 0.026, "relaxed_positions_of_atoms_that_moved_over_0.15_angstrom": {"O2": [4.76, 10.54, 3.19], "O4": [10.92, 12.11, 1.28], "O6": [12.54, 10.13, 1.41], "O7": [2.65, 13.86, 7.59], "O9": [7.12, 9.9, 2.31], "O10": [9.5, 11.89, 12.37], "O11": [1.52, 9.41, 10.93], "O13": [5.88, 11.15, -0.08], "O15": [9.51, 3.25, 2.19], "O16": [4.0, 1.37, 5.36], "O17": [1.62, 8.9, 7.73], "O18": [1.13, 0.28, 6.2], "O19": [3.55, 3.66, 4.05], "O21": [11.94, 0.57, 12.77], "O22": [3.97, 10.15, 11.89], "O23": [7.86, 6.12, 3.68], "O24": [12.69, 12.2, 3.38], "O25": [3.93, 12.36, 10.99], "O26": [11.71, 0.62, 7.43], "O27": [2.1, 10.84, 3.51], "O28": [1.89, 11.44, 6.76], "O29": [3.9, 9.33, 6.39], "O30": [6.56, 2.35, 0.07], "O32": [0.16, 3.43, 6.03], "O33": [0.76, 0.65, 8.8], "O34": [12.13, 7.9, 13.07], "O36": [5.69, 8.23, 4.11], "O37": [4.37, 11.72, 7.52], "O38": [1.5, 1.98, 4.23], "O39": [4.26, 2.12, 2.18], "O40": [9.89, 9.15, 12.57], "O42": [1.75, 11.94, 9.33], "O43": [6.04, 0.76, 7.07], "O44": [8.82, 3.84, -0.55], "O45": [3.13, 0.1, 3.22], "O46": [8.26, 9.67, 4.67], "O47": [7.67, 7.36, 6.12], "O48": [10.64, 10.45, 6.16], "O49": [10.75, 0.93, 2.33], "O50": [3.51, 9.97, 9.29], "O51": [3.96, 8.63, 1.61], "O52": [3.38, 11.61, 1.25], "O53": [11.82, -1.28, 10.71], "O54": [11.69, 0.87, 4.75], "O55": [2.18, 6.36, 1.01], "O57": [3.98, 12.37, 4.91], "O58": [10.03, 9.92, 9.92], "O61": [3.84, 5.85, 5.95], "O63": [10.28, 14.56, 9.79], "O65": [6.23, 7.42, 1.61], "O66": [1.67, 11.45, 12.18], "O68": [-0.58, 11.77, 7.8], "O69": [11.69, 3.43, 4.13], "O72": [7.14, 1.93, 2.4], "O75": [8.88, 7.1, 1.02], "O76": [5.04, 13.47, 13.0], "O77": [9.79, 11.99, 8.32], "O78": [1.56, 8.94, 0.45], "O79": [9.4, 1.12, 13.51], "O80": [8.98, 9.26, 7.6], "O81": [12.15, 10.17, 11.87], "W82": [10.35, -0.02, 0.65], "W85": [10.63, 10.35, 7.86], "W88": [10.45, 10.49, 11.54], "W89": [5.59, 8.98, 2.62], "W91": [11.04, 13.2, 9.15], "W92": [2.65, 11.12, 10.63], "W93": [4.03, 13.26, 6.59], "W95": [5.72, 1.22, 1.6], "W97": [4.7, 11.58, 12.75], "W99": [10.39, 2.3, 3.47], "W100": [3.21, 1.84, 3.89], "W102": [3.42, 11.85, 3.2], "W103": [-0.03, 1.65, 5.69], "W105": [6.65, 5.88, 2.53], "W106": [3.05, 10.24, 7.52], "Cr108": [1.01, 12.91, 7.64]}}, {"charge": "−3", "unpaired_electrons": 3, "carriers": "on or beside the defect", "lowest_of_the_charges_tried_at_fermi_levels": "above 1.93 eV and below 3.26 eV", "formation_energy_in_r2scan_ev": 7.16, "correction_included_in_hse06_ev": 0.19, "bonds_of_the_added_Cr": "O at 1.95, O at 1.96, O at 1.96, O at 1.98, O at 2.00, O at 2.02 Å", "atoms_with_most_spin": [{"atom": "Cr108", "spin": 2.77}], "unpaired_electrons_tried_in_either_method": [1, 3], "starts": {"HSE06": 1, "r²SCAN": 28}, "largest_force_ev_per_angstrom": 0.025, "relaxed_positions_of_atoms_that_moved_over_0.15_angstrom": {"O2": [4.77, 10.55, 3.18], "O4": [10.91, 12.1, 1.3], "O6": [12.52, 10.13, 1.41], "O7": [2.64, 13.85, 7.63], "O9": [7.12, 9.88, 2.32], "O10": [9.47, 11.86, 12.41], "O11": [1.52, 9.41, 10.92], "O13": [5.88, 11.25, -0.13], "O14": [7.18, 4.54, 1.45], "O15": [9.49, 3.21, 2.21], "O16": [3.88, 1.33, 5.39], "O17": [1.63, 8.91, 7.71], "O18": [0.98, 0.33, 6.16], "O19": [3.61, 3.64, 4.11], "O21": [11.9, 0.54, 12.78], "O22": [3.99, 10.17, 11.87], "O23": [7.88, 6.12, 3.66], "O24": [12.69, 12.18, 3.39], "O25": [3.91, 12.37, 10.97], "O26": [11.45, 0.67, 7.38], "O27": [2.11, 10.84, 3.51], "O28": [1.93, 11.42, 6.67], "O29": [3.91, 9.32, 6.32], "O30": [6.56, 2.34, 0.07], "O32": [0.13, 3.43, 6.05], "O33": [0.57, 0.79, 8.76], "O34": [12.14, 7.91, 13.04], "O36": [5.67, 8.22, 4.12], "O37": [4.38, 11.71, 7.48], "O38": [1.46, 2.05, 4.15], "O39": [4.19, 2.14, 2.16], "O40": [9.92, 9.17, 12.58], "O42": [1.7, 11.94, 9.35], "O43": [5.98, 0.8, 7.08], "O44": [8.85, 3.8, -0.52], "O45": [3.1, 0.1, 3.2], "O46": [8.27, 9.65, 4.69], "O47": [7.73, 7.33, 6.11], "O48": [10.6, 10.31, 6.18], "O49": [10.72, 0.91, 2.33], "O50": [3.5, 10.0, 9.26], "O51": [3.96, 8.64, 1.61], "O52": [3.39, 11.6, 1.24], "O53": [11.68, -1.27, 10.68], "O54": [11.67, 0.86, 4.69], "O55": [2.18, 6.36, 0.96], "O56": [5.15, 5.44, 3.35], "O57": [3.98, 12.39, 4.89], "O58": [10.03, 9.86, 9.92], "O61": [3.85, 5.87, 5.95], "O63": [10.23, 14.64, 9.81], "O65": [6.23, 7.43, 1.61], "O66": [1.69, 11.44, 12.19], "O68": [-0.59, 11.66, 7.83], "O69": [11.66, 3.42, 4.14], "O72": [7.07, 2.0, 2.41], "O75": [8.9, 7.11, 1.0], "O76": [4.94, 13.52, 12.99], "O77": [9.8, 11.95, 8.26], "O78": [1.57, 8.95, 0.43], "O79": [9.36, 1.09, 13.54], "O80": [8.95, 9.18, 7.65], "O81": [12.16, 10.21, 11.85], "W82": [10.32, -0.05, 0.67], "W85": [10.61, 10.33, 7.9], "W88": [10.46, 10.51, 11.51], "W89": [5.58, 8.99, 2.63], "W91": [10.98, 13.29, 9.14], "W92": [2.65, 11.11, 10.6], "W93": [3.99, 13.28, 6.6], "W95": [5.67, 1.27, 1.58], "W97": [4.68, 11.62, 12.73], "W99": [10.39, 2.26, 3.51], "W100": [3.15, 1.84, 3.89], "W102": [3.41, 11.87, 3.2], "W103": [-0.16, 1.64, 5.74], "W105": [6.66, 5.88, 2.52], "W106": [3.07, 10.25, 7.45], "Cr108": [0.98, 12.83, 7.69]}}, {"charge": "−4", "unpaired_electrons": 2, "carriers": "some trapped elsewhere in the film", "lowest_of_the_charges_tried_at_fermi_levels": "above 3.26 eV", "formation_energy_in_r2scan_ev": 9.71, "correction_included_in_hse06_ev": 0.0, "bonds_of_the_added_Cr": "O at 1.95, O at 1.95, O at 1.96, O at 1.98, O at 2.00, O at 2.02 Å", "atoms_with_most_spin": [{"atom": "Cr108", "spin": 2.77}, {"atom": "W90", "spin": -0.53, "from_the_added_atom_angstrom": 7.9, "bonds": "O at 1.69, O at 1.90, O at 1.91, O at 1.96, O at 1.97 Å"}], "other_minima": [{"uncorrected_energy_over_this_in_hse06_ev": 0.0, "unpaired_electrons": 4}, {"uncorrected_energy_over_this_in_hse06_ev": 0.71, "unpaired_electrons": 4, "carriers": "on or beside the defect"}], "unpaired_electrons_tried_in_either_method": [0, 2, 4], "starts": {"HSE06": 4, "r²SCAN": 28}, "largest_force_ev_per_angstrom": 0.026, "relaxed_positions_of_atoms_that_moved_over_0.15_angstrom": {"O2": [4.77, 10.54, 3.26], "O4": [10.9, 12.11, 1.31], "O6": [12.53, 10.2, 1.41], "O7": [2.66, 13.89, 7.62], "O9": [7.09, 9.88, 2.3], "O10": [9.48, 11.9, 12.4], "O11": [1.52, 9.47, 10.91], "O13": [5.93, 11.29, -0.25], "O14": [7.18, 4.53, 1.48], "O15": [9.5, 3.23, 2.23], "O16": [3.87, 1.37, 5.37], "O17": [1.66, 8.95, 7.69], "O18": [0.99, 0.34, 6.17], "O19": [3.55, 3.65, 4.04], "O21": [11.92, 0.58, 12.82], "O22": [4.0, 10.16, 11.85], "O23": [7.96, 6.07, 3.69], "O25": [3.93, 12.38, 10.97], "O26": [11.47, 0.7, 7.39], "O27": [2.11, 10.86, 3.48], "O28": [1.95, 11.46, 6.68], "O29": [3.94, 9.36, 6.32], "O30": [6.57, 2.34, 0.07], "O32": [0.17, 3.43, 6.05], "O33": [0.6, 0.83, 8.77], "O36": [5.66, 8.19, 4.18], "O37": [4.4, 11.76, 7.48], "O38": [1.43, 2.02, 4.13], "O39": [4.19, 2.14, 2.14], "O40": [9.91, 9.21, 12.58], "O42": [1.73, 11.98, 9.35], "O43": [5.98, 0.85, 7.03], "O44": [8.85, 3.82, -0.51], "O45": [3.12, 0.1, 3.17], "O47": [7.76, 7.31, 6.13], "O48": [10.65, 10.43, 6.17], "O49": [10.69, 0.92, 2.36], "O50": [3.53, 10.02, 9.24], "O51": [4.03, 8.64, 1.61], "O52": [3.47, 11.58, 1.25], "O53": [11.71, -1.22, 10.69], "O54": [11.64, 0.88, 4.71], "O55": [2.21, 6.35, 0.84], "O56": [5.21, 5.4, 3.47], "O57": [3.98, 12.43, 4.89], "O58": [10.04, 9.91, 9.92], "O59": [10.79, 4.43, 6.51], "O61": [3.82, 5.88, 5.96], "O63": [10.25, 14.68, 9.82], "O64": [3.09, 6.99, 3.39], "O65": [6.27, 7.38, 1.7], "O66": [1.73, 11.49, 12.2], "O68": [-0.57, 11.71, 7.85], "O69": [11.67, 3.43, 4.15], "O72": [7.08, 2.0, 2.42], "O75": [8.94, 7.11, 0.93], "O76": [4.93, 13.52, 12.99], "O77": [9.81, 12.0, 8.28], "O78": [1.55, 8.99, 0.43], "O79": [9.38, 1.1, 13.55], "O80": [9.01, 9.22, 7.61], "O81": [12.17, 10.24, 11.85], "W82": [10.35, -0.05, 0.69], "W85": [10.63, 10.38, 7.88], "W88": [10.46, 10.54, 11.52], "W89": [5.56, 8.97, 2.68], "W91": [11.01, 13.32, 9.15], "W92": [2.65, 11.11, 10.6], "W93": [3.99, 13.32, 6.58], "W95": [5.68, 1.27, 1.58], "W97": [4.71, 11.62, 12.69], "W99": [10.39, 2.28, 3.53], "W100": [3.14, 1.84, 3.86], "W102": [3.44, 11.87, 3.19], "W103": [-0.16, 1.65, 5.74], "W105": [6.7, 5.85, 2.59], "W106": [3.09, 10.29, 7.45], "Cr108": [0.99, 12.87, 7.69]}}]}